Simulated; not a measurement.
{"formula": "BiI3", "space_group": "P-31m", "property": "Seebeck coefficient against doping and temperature", "of": {"carriers": "holes"}, "method": {"name": "Boltzmann equation at a constant relaxation time, on HSE06's bands with spin–orbit coupling, as our own script fitted them to its levels and r²SCAN's", "program": "The DFT code and BoltzTraP2 26.3.1", "known_error": "In our only tests with gaps over 1 eV in r²SCAN, on three oxides and TiCoSb, whose gaps reach 2.2 eV, it fell short of all 14 measured coefficients, typically by a third."}, "notes": ["BoltzTraP2 interpolated the bands from 63 k-points that symmetry leaves distinct, and misses further points near the edges by about 1 meV.", "Each mass is that of one parabolic band with as many holes and the same conductivity or Seebeck coefficient.", "The values without an axis are for grains of all orientations side by side.", "While one sign of carrier conducts, the coefficient depends on how the relaxation time changes with energy, and not on its length. The second set of values has scattering in proportion to the density of states, which in doped crystals missed measurements by more, nearly always falling short, and sometimes had the wrong sign.", "Doping only moves the Fermi level in the static crystal's bands, which is crude at 10²¹ per cm³. Phonon drag and polarons are left out, and whether the crystal can be so doped or so heated isn't calculated.", "The remaining notes are on the crystal's structure and ground state.", "Without spin–orbit coupling, the gap in r²SCAN+rVV10 of a compound of Pb, Bi or Po can be far wider than the real one, as it is in PbTe and Bi₂Te₃.", "With spin–orbit coupling a gap in r²SCAN+rVV10 is usually too narrow, so it needn't be nearer the real one than the gap without."], "caution": "Some of these results are doubtful; see the notes after them.", "values": {"net_doping_per_cm3": [1e+18, 1e+19, 1e+20, 1e+21], "seebeck_coefficient_microvolt_per_K": {"300 K": [575, 380, 211, 83], "600 K": [704, 506, 313, 138], "900 K": [760, 562, 365, 178]}, "seebeck_coefficient_with_scattering_by_density_of_states_microvolt_per_K": {"300 K": [455, 261, 98, 21], "600 K": [594, 397, 208, 73], "900 K": [666, 475, 281, 116]}, "seebeck_coefficient_by_axis_microvolt_per_K": {"a": {"300 K": [591, 397, 224, 82], "600 K": [708, 510, 315, 134], "900 K": [755, 557, 360, 169]}, "c": {"300 K": [547, 353, 187, 86], "600 K": [697, 499, 308, 150], "900 K": [770, 572, 376, 196]}}, "conductivity_over_relaxation_time_1e18_per_ohm_m_s": {"300 K": [0.02, 0.2, 1.9, 14], "600 K": [0.015, 0.15, 1.4, 12], "900 K": [0.011, 0.11, 1.1, 9.7]}, "conductivity_over_relaxation_time_by_axis_1e18_per_ohm_m_s": {"a": {"300 K": [0.019, 0.19, 1.9, 15], "600 K": [0.015, 0.15, 1.5, 12], "900 K": [0.012, 0.12, 1.1, 9.8]}, "c": {"300 K": [0.023, 0.22, 1.9, 12], "600 K": [0.014, 0.14, 1.3, 10], "900 K": [0.011, 0.11, 1.1, 9.3]}}, "undoped_seebeck_coefficient_microvolt_per_K": {"900 K": -566}, "undoped_seebeck_coefficient_with_scattering_by_density_of_states_microvolt_per_K": {"900 K": -841}, "undoped_seebeck_coefficient_by_axis_microvolt_per_K": {"a": {"900 K": -616}, "c": {"900 K": -385}}, "undoped_conductivity_over_relaxation_time_1e18_per_ohm_m_s": {"900 K": 0.00048}, "undoped_conductivity_over_relaxation_time_by_axis_1e18_per_ohm_m_s": {"a": {"900 K": 0.00056}, "c": {"900 K": 0.00031}}, "undoped_carriers_of_each_sign_per_cm3": {"900 K": 7600000000000000.0}, "fermi_level_below_the_valence_band_top_eV": {"300 K": [-0.1, -0.04, 0.03, 0.14], "600 K": [-0.28, -0.16, -0.04, 0.11], "900 K": [-0.49, -0.31, -0.13, 0.07]}, "conductivity_mass_in_electron_masses": {"300 K": [1.4, 1.4, 1.5, 2.0], "600 K": [1.9, 1.9, 2.0, 2.4], "900 K": [2.5, 2.5, 2.5, 2.9]}, "seebeck_mass_in_electron_masses": {"300 K": [1.9, 1.9, 2.3, 2.9], "600 K": [2.6, 2.6, 2.6, 2.7], "900 K": [2.6, 2.6, 2.6, 2.6]}, "highest_power_factor_over_relaxation_time_1e10_W_per_m_K2_s": {"300 K": 12, "600 K": 23, "900 K": 30}, "doping_at_that_power_factor_per_cm3": {"300 K": 4e+20, "600 K": 7e+20, "900 K": 1e+21}, "seebeck_coefficient_at_that_power_factor_microvolt_per_K": {"300 K": 126, "600 K": 168, "900 K": 178}, "gap_of_these_bands_eV": 1.53}, "structure": {"cell": {"a": 7.532, "c": 7.001}, "sites": [["Bi", "2c", "1/3", "2/3", 0], ["I", "6k", 0.3336, 0, 0.2572]], "relaxed_in": "r²SCAN+rVV10", "starting_structure": "a calculated one from the Materials Project"}, "ground_state": {"method": "r²SCAN+rVV10", "program": "dft", "energy_above_hull_meV_per_atom": 0, "magnetic_order": "none"}, "notes_on_the_results": {"notes": ["The bands are r²SCAN's, corrected by a fit to HSE06's own levels at 34 k-points. Near the edges the fit misses a point that is left out of it by about 6 meV, on average.", "The bands have a gap of 1.53 eV, against a gap of 1.27 eV in r²SCAN with spin–orbit coupling.", "Within 0.3 eV of their top, the valence bands have maxima at A (one valley), at a point near k = (0.17, 0.17, 0.07) (6 valleys, 0.28 eV lower) and at A (one valley, 0.30 eV lower). Here k is in the reciprocal axes of the conventional cell. Valleys with a barrier of under 15 meV between them count as one.", "The undoped values hang on the gap, and the coefficient above all on the assumption that electrons and holes have the same relaxation time. At 900 K they hold only for a perfect crystal, since a real one's defects can outnumber so few carriers. At 900 K the coefficient can be tens of μV/K off, since the sums count no state over 18 kT from the Fermi level. At 300 and 600 K the gap is too wide for the sums to give them.", "The highest power factor is sought among the dopings of 10¹⁷ to 10²¹ per cm³ that give the coefficient the carriers' own sign, and leave the Fermi level within 0.5 eV of the gap. At 900 K it is still rising at one of those limits."]}, "run_times": {"this_property": ["r²SCAN single point, 2 runs (8 atoms): 8 s (36 k-points) and 12 s (150 k-points) on 4 vCPUs (AMD EPYC).", "r²SCAN single point with band energies, 3 runs (8 atoms, 36 k-points): from 8 s (bands at 3 k-points) to 15 s (bands at 38 k-points) on 4 vCPUs (AMD EPYC), summing to 34 s.", "r²SCAN+SOC single point with band energies, 3 runs (8 atoms, 36 k-points): from 17 s (bands at 10 k-points) to 30 s (bands at 47 k-points) on 16 vCPUs (Intel Xeon), summing to 73 s.", "r²SCAN+SOC single point with band energies, 2 runs (8 atoms, 36 k-points): 30 s (bands at 4 k-points) and 31 s (bands at 6 k-points) on 4 vCPUs (Intel Xeon).", "Gaussian-process model of a hybrid's correction to the bands, 3 runs: 1 to 2 s each on 4 vCPUs (AMD EPYC), summing to 5 s.", "HSE06+SOC single point with band energies, 2 runs (8 atoms, 12 k-points, light settings): 5.7 min (bands at 12 k-points) and 6.1 min (bands at 18 k-points) on 16 vCPUs (Intel Xeon).", "BoltzTraP2, band interpolation and Boltzmann transport (8 atoms, 10 bands, 63 irreducible k-points): 5 s on 4 vCPUs (AMD EPYC).", "BoltzTraP2, band interpolation and search for valleys (8 atoms, 10 bands, 63 irreducible k-points): 3 s on 4 vCPUs (AMD EPYC).", "Together these used 3.6 vCPU-hours."]}}